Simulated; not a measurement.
{"formula": "HfCrAl6", "space_group": "P4/mmm", "property": "orbital make-up of the electronic states", "method": {"name": "r²SCAN, with Löwdin's projections of the states", "program": "our DFT code", "known_error": "In our tests on 61 crystals, our DFT code and VASP agreed within 0.05 eV on a centre and 1 point on a share nine times in ten, but another choice of orbitals often changes a share by 10 to 60% of itself, and typically moves a centre by 0.1 eV, or by 0.3 for an early metal's d and 0.7 for a metal's p."}, "notes": ["Our DFT code projects the states on free atoms' orbitals, made orthogonal by Löwdin's method, and our own script averages over energy, so counts and shares are approximate.", "A shell's centre is the mean energy of the middle 80% of its filled states, over all its element's atoms, and its marks are the means around their 10% and 90% points. Its count includes its share of the bonds, so a formally empty shell has one too.", "Energies are from the Fermi level, and states are counted down to −17 eV. A shell may have gaps between its marks, so its centre is a mean and needn't be a level. Weight in a distant band can pull a mark far out, and the centre too.", "Densities of states are of both spins, and are converged to about 5%, except beside narrow peaks and in dips. Those at the Fermi level are averaged over about 0.1 eV, so beside a steep edge they take in its tail.", "The rest of the states lies in shells that aren't named, such as most elements' outer s, or in no orbital, as between the atoms. Most metals' empty p shells aren't projected on, so their neighbours' counts and shares take in part of that weight.", "These states are calculated without spin–orbit coupling, which would split Hf 5d.", "The remaining notes are on the crystal's structure and ground state.", "r²SCAN puts the magnetic metals Cr, Fe and Co too low in energy beside many of their compounds, so one that has been made can seem unstable, most of all where that element is among its competing phases.", "r²SCAN can give a metal moments that are too large, or that the real one lacks, and can choose the wrong order."], "structure": {"cell": {"a": 3.987, "c": 7.986}, "sites": [["Hf", "1a", 0, 0, 0], ["Cr", "1b", 0, 0, 0.5], ["Al", "1c", 0.5, 0.5, 0], ["Al", "1d", 0.5, 0.5, 0.5], ["Al", "4i", 0, 0.5, 0.2629]], "relaxed_in": "r²SCAN", "starting_structure": "a calculated one from the Alexandria database"}, "values": {"filled_shells": {"Hf 5d": {"electrons_per_atom": 3.6, "centre_eV": -2.78, "lower_mark_eV": -6.1, "upper_mark_eV": -0.6}, "Cr 3d": {"electrons_per_atom": 5.3, "centre_eV": -2.21, "lower_mark_eV": -4.5, "upper_mark_eV": -0.7}, "Al 3p": {"electrons_per_atom": 2.2, "centre_eV": -4.26, "lower_mark_eV": -8.5, "upper_mark_eV": -1.2}}, "states_at_the_fermi_level_per_eV_per_atom": 0.26, "mean_states_per_eV_per_atom_in_ranges_from_the_fermi_level": {"−1.5 to 0 eV": 0.38, "−0.3 to 0 eV": 0.25, "0 to 0.3 eV": 0.3, "0 to 1.5 eV": 0.49}, "shares_at_the_fermi_level_percent": {"Al 3p": 35, "Hf 5d": 23, "Cr 3d": 19, "the rest": 23}, "states_at_the_fermi_level_per_eV_per_atom_of_its_element": {"Hf 5d": 0.48, "Cr 3d": 0.39, "Al 3p": 0.12}}, "ground_state": {"method": "r²SCAN", "program": "our DFT code", "energy_above_hull_meV_per_atom": 41, "magnetic_order": "ferromagnetic"}, "notes_on_the_results": {"notes": ["Within 1.5 eV of the Fermi level the density of states, per eV and atom and averaged over about 0.1 eV, is highest (0.63) at the upper end of that range. Within 1.5 eV of the Fermi level it is lowest (0.24) at −0.05 eV."]}, "run_times": {"this_property": ["Our DFT code, r²SCAN single point with density of states (8 atoms, 405 k-points, 2,601-point k-mesh for the density of states, spin-polarised): 17 s on 16 vCPUs (AMD EPYC)."]}}